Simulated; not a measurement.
{"formula": "Ga4Sb3As", "space_group": "I-42m", "property": "surface energy and band edges", "of": {"face": "(0 0 1)", "termination": "half a plane of Sb, with 2 Ga at 1.55 Å beneath it as cut"}, "method": {"name": "r²SCAN+rVV10 on a slab, with HSE06 for the band edges that are marked so", "program": "dft", "known_error": "In our tests on ten faces, ionisation energies were on average 0.4 eV off in HSE06 and 0.8 in r²SCAN, and up to 1.1 and 1.7 too low (MgO), and seven faces' affinities 0.3 and 0.4 eV off on average, and up to 0.9 and 1.2; the surface energy is untested."}, "notes": ["The cut leaves half of one plane on each side, and a face that ends in a whole plane can have very different values.", "The cut breaks 11.1 Ga–Sb (2.63 Å) bonds per nm², for the two new faces together.", "The slab is bare and stoichiometric. A learned potential (PET-OMat) chose its cut and starting positions, from which r²SCAN+rVV10 relaxed it, with its middle held. A reconstruction may have been missed.", "The remaining notes are on the crystal's structure and ground state.", "Without spin–orbit coupling, a narrow gap in r²SCAN+rVV10 of a compound of Sb, Te, Hg or Tl can be too wide as well as too narrow.", "With spin–orbit coupling a gap in r²SCAN+rVV10 is usually too narrow, so it needn't be nearer the real one than the gap without."], "caution": "Some of these results are doubtful; see the notes after them.", "structure": {"cell": {"a": 5.991, "c": 11.97}, "sites": [["Ga", "8i", 0.2371, 0.2371, 0.3794], ["Sb", "2a", 0, 0, 0], ["Sb", "4d", 0, 0.5, 0.25], ["As", "2b", 0, 0, 0.5]], "relaxed_in": "r²SCAN+rVV10", "starting_structure": "a calculated one from the Open Quantum Materials Database", "slab": {"atoms": 64, "thickness_A": 23.9, "surface_cell": {"a": 5.99, "b": 11.98, "gamma": 90.0}}}, "values": {"surface_energy_J_per_m2": 0.88, "ionisation_energy_eV": 4.82, "electron_affinity_eV": 4.3, "ionisation_energy_hse06_eV": 4.96, "electron_affinity_hse06_eV": 4.08, "gap_at_face_eV": 0.51, "tensile_surface_stress_averaged_over_directions_N_per_m": 1.3, "outer_atoms_move_out_from_slab_middle_A": {"Sb": 0.11}}, "ground_state": {"method": "r²SCAN+rVV10", "program": "dft", "energy_above_hull_meV_per_atom": 15, "magnetic_order": "none"}, "notes_on_the_results": {"notes": ["Relaxing forms new Sb–Sb bonds of 2.91 Å.", "It moves Ga atoms by up to 1.5 Å, so the values are of a face that has rearranged, and may no longer end as it was cut.", "The values leave out spin–orbit coupling, which takes the crystal's gap from 0.51 to 0.32 eV, and can move both band edges."]}, "run_times": {"this_property": ["The learned potential PET-OMat, first guess at the structure, which DFT may not use (8 atoms): 6 s on 4 vCPUs (AMD EPYC).", "The learned potential PET-OMat, screening and relaxations of candidate slabs, 4 runs (at most 128 atoms): from 31 s (1 face) to 4.4 min (13 faces) on 16 vCPUs, summing to 7.5 min.", "r²SCAN+rVV10 single point, 14 runs: from 20 s (16 atoms, 90 k-points) to 81 s (40 atoms, 64 k-points, cell with vacuum) on 16 vCPUs (AMD EPYC), summing to 12 min.", "r²SCAN+rVV10 single point, 4 runs: from 10 s (8 atoms, 128 k-points) to 56 s (16 atoms, 105 k-points) on 4 vCPUs, summing to 2.1 min.", "r²SCAN+rVV10 relaxation in a fixed cell (24 atoms, 16 k-points, cell with vacuum, 4 steps): 5 s on one H100 GPU.", "r²SCAN+rVV10 relaxation in a fixed cell, 7 runs (cell with vacuum): from 62 s (40 atoms, 16 k-points, 5 steps) to 2.0 min (64 atoms, 8 k-points, 7 steps) on 16 vCPUs (AMD EPYC), summing to 12 min.", "r²SCAN+rVV10 single point with band energies, 4 runs (cell with vacuum): from 75 s (40 atoms, 16 k-points, bands at 13 k-points) to 3.5 min (64 atoms, 15 k-points, bands at 18 k-points) on 16 vCPUs (AMD EPYC), summing to 11 min.", "r²SCAN+rVV10 single point with band energies, 2 runs (8 atoms, bands at 1 k-point): 9 s (5×5×5 k-mesh) and 10 s (75 k-points) on 4 vCPUs (AMD EPYC).", "HSE06 single point with band energies (8 atoms, 75 k-points, bands at 1 k-point): 23 s on 16 vCPUs (AMD EPYC).", "HSE06 single point (24 atoms, 9 k-points, cell with vacuum): 15 min on 16 vCPUs (AMD EPYC).", "HSE06 single point, 3 runs (48 atoms, 6 k-points, cell with vacuum): 34 to 50 min each on 32 vCPUs (AMD EPYC), summing to 2.1 h.", "Together these used 84 vCPU-hours and 5 s of an H100.", "These runs were for 4 cuts of its faces together."]}}